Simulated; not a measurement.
{"formula": "Y4Ag3", "space_group": "I4/mmm", "property": "plasma frequency and Fermi velocity", "method": {"name": "r²SCAN", "program": "The DFT code and BoltzTraP2 26.3.1", "known_error": "In our tests on 28 metals, its plasma frequencies missed the measured ones by 13% in the median and were mostly too high, most of all in the magnets Fe and FeSn, at 1.7 and 2.6 times the measured."}, "notes": ["BoltzTraP2 interpolated the bands from 273 irreducible k-points. The sums over the Fermi surface are at 300 K, without spin–orbit coupling. The plasma frequency is Drude's, unscreened. All electrons are taken to have one mean free path λ, which isn't calculated. Correlations that make electrons heavier are left out.", "These are the figures of the magnetic order that is given, and can change much with that order.", "The remaining notes are on the crystal's structure and ground state.", "r²SCAN can give a metal moments that are too large, or that the real one lacks, and can choose the wrong order."], "caution": "The crystal's structure or ground state is in some doubt; see the notes after the results.", "values": {"plasma_frequency_eV": 3.21, "rms_fermi_velocity_1e5_m_per_s": 3.88, "resistivity_times_mean_free_path_1e-16_ohm_m2": 20.2, "lowest_plasma_frequency_eV": 2.17, "highest_plasma_frequency_eV": 3.62, "resistivity_times_mean_free_path_along_best_axis_1e-16_ohm_m2": 16.0, "resistivity_times_mean_free_path_along_worst_axis_1e-16_ohm_m2": 43.1, "spin_polarisation_of_current_percent": -18}, "structure": {"cell": {"a": 3.684, "c": 26.304}, "sites": [["Y", "4e", 0, 0, 0.1613], ["Y", "4e", 0, 0, 0.4318], ["Ag", "2a", 0, 0, 0], ["Ag", "4e", 0, 0, 0.278]], "relaxed_in": "r²SCAN", "starting_structure": "a calculated one from the Alexandria database"}, "ground_state": {"method": "r²SCAN", "program": "dft", "energy_above_hull_meV_per_atom": 70, "magnetic_order": "ferromagnetic", "kind_of_order_is_decided_in_this_method": false}, "notes_on_the_results": {"notes": ["The plasma frequency is 3.62 eV in the ab plane and 2.17 along c, with a root mean square of 3.21.", "The resistivity times λ is 16.0 × 10⁻¹⁶ Ω m² in the ab plane and 43.1 along c, with a harmonic mean of 20.2.", "The mean plasma frequency is 2.05 eV for the majority spin and 2.47 eV for the minority spin, which add in squares. In these sums the two spins have 0.41 and 0.25 states per eV and atom, with root-mean-square velocities of 3.15 and 4.83 × 10⁵ m/s. With one relaxation time, the current's spin polarisation is 18%, in favour of the minority spin.", "The remaining notes are on the crystal's structure and ground state.", "The magnetic order is undecided, since the lowest states are too close to rank with confidence."]}, "run_times": {"this_property": ["r²SCAN single point with band energies, 5 runs (7 atoms, 484 k-points, spin-polarised): from 11 s (bands at 51 k-points) to 31 s (bands at 320 k-points) on 16 vCPUs (AMD EPYC), summing to 1.8 min.", "BoltzTraP2, band interpolation and Boltzmann transport, 3 runs (7 atoms, 10 bands): from 4 s (51 irreducible k-points) to 5 s (273 irreducible k-points) on 4 vCPUs (AMD EPYC), summing to 13 s.", "Together these used 30 vCPU-minutes."]}}